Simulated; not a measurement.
{"formula": "Sr2UZrO6", "space_group": "P2_1/c", "property": "Bader charges", "method": {"name": "r²SCAN+U (U = 1 eV on uranium), with Bader's analysis of the density", "program": "our DFT code", "known_error": "In our tests on over 100 crystals, our DFT code's and VASP's mean charges of an element differed by 0.01 e in the median, and by about 0.3 e at most, in perchlorates, where our DFT code's match a calculation with all the electrons."}, "notes": ["A Bader charge is not an oxidation state: in a salt it's usually smaller, and in an alloy it also counts how the atoms share the space.", "Our own script averages the atoms' charges, and gives any maximum of the density on a bond between two like atoms of a non-metal or metalloid to those atoms.", "The values leave out spin–orbit coupling.", "The remaining notes are on the crystal's structure and ground state.", "The ground state's moments on uranium are the spins alone, without the orbital moments that spin–orbit coupling brings. The real moments on uranium, and their order, may be quite different, or they may vanish.", "In our tests on UO₂, CeO₂ and CeF₃, the gap in r²SCAN+U was about 1 to 3 eV too narrow (against the measured gaps in Chen and Kaltsoyannis, J. Phys. Chem. C 126, 11426, 2022; Lukens et al., Chemical Science, 2023; and Itoh et al., Journal of Luminescence, 2009).", "With spin–orbit coupling a gap in r²SCAN+U is usually too narrow, so it needn't be nearer the real one than the gap without.", "r²SCAN+U can choose the wrong magnetic order, or give one to a crystal that really has none."], "caution": "The crystal's structure or ground state is in some doubt; see the notes after the results.", "values": {"mean_charges_e": {"Sr": 1.61, "U": 2.52, "Zr": 2.65, "O": -1.4}, "mean_basin_volumes_Å3": {"Sr": 16.8, "U": 16.7, "Zr": 10.1, "O": 14.9}}, "structure": {"cell": {"a": 5.93, "b": 6.008, "c": 10.303, "beta": 125.22}, "sites": [["Sr", "4e", 0.2594, 0.0405, 0.7502], ["U", "2a", 0, 0, 0], ["Zr", "2d", 0.5, 0, 0.5], ["O", "4e", 0.1642, 0.0321, 0.2591], ["O", "4e", 0.2636, 0.6992, 0.0487], ["O", "4e", 0.3547, 0.2131, 0.0497]], "relaxed_in": "r²SCAN+U (U = 1 eV on uranium)", "starting_structure": "a calculated one from the Alexandria database"}, "ground_state": {"method": "r²SCAN+U", "program": "our DFT code", "energy_above_hull_meV_per_atom": 27, "magnetic_order": "antiferromagnetic", "kind_of_order_is_decided_in_this_method": false}, "notes_on_the_results": {"notes": ["The remaining notes are on the crystal's structure and ground state.", "The magnetic order is undecided, since the lowest states are too close to rank with confidence.", "The gap depends on the order: in r²SCAN+U and on the same k-points, another state, with a net moment of 2.0 μB per formula unit, has a gap that is 0.12 eV narrower."]}, "run_times": {"this_property": ["Our DFT code, r²SCAN+U single point with Bader charges (20 atoms, 140 k-points, spin-polarised): 2.3 min on 16 vCPUs (Intel Xeon)."]}}